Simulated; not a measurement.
{"formula": "MgAl2GeN4", "space_group": "I-42m", "property": "orbital make-up of the electronic states", "method": {"name": "r²SCAN, with Löwdin's projections of the states", "program": "our DFT code", "known_error": "In our tests on 61 crystals, our DFT code and VASP agreed within 0.05 eV on a centre and 1 point on a share nine times in ten, but another choice of orbitals often changes a share by 10 to 60% of itself, and typically moves a centre by 0.1 eV, or by 0.3 for an early metal's d and 0.7 for a metal's p."}, "notes": ["Our DFT code projects the states on free atoms' orbitals, made orthogonal by Löwdin's method, and our own script averages over energy, so counts and shares are approximate.", "A shell's centre is the mean energy of the middle 80% of its filled states, over all its element's atoms, and its marks are the means around their 10% and 90% points. Its count includes its share of the bonds, so a formally empty shell has one too.", "What a shell has below the lowest energy that is counted, as in the 2s bands of N, O and F, is left out, so its count can be short.", "Energies are from the valence-band top, and states are counted down to −12 eV, or −17 for Ge 4s. A shell may have gaps between its marks, so its centre is a mean and needn't be a level. Weight in a distant band can pull a mark far out, and the centre too.", "The shares of the highest filled and the lowest empty state are means over any states that are degenerate with them. Those within 0.3 eV can differ, since a flatter band nearby can outweigh that state.", "The remaining notes are on the crystal's structure and ground state.", "The gap in r²SCAN is typically 20 to 30% too narrow, by our tests."], "caution": "Some of these results are doubtful; see the notes after them.", "values": {"filled_shells": {"Al 3p": {"electrons_per_atom": 0.9, "centre_eV": -2.89, "lower_mark_eV": -5.6, "upper_mark_eV": -1.1}, "Ge 4s": {"electrons_per_atom": 0.9, "centre_eV": -9.52, "lower_mark_eV": -15.5, "upper_mark_eV": -5.4}, "Ge 4p": {"electrons_per_atom": 1.2, "centre_eV": -3.49, "lower_mark_eV": -5.1, "upper_mark_eV": -1.4}, "N 2p": {"electrons_per_atom": 4.6, "centre_eV": -2.13, "lower_mark_eV": -5.1, "upper_mark_eV": -0.3}}, "shares_within_0.3_eV_of_the_valence_band_top_percent": {"N 2p": 95, "Al 3p": 1, "the rest": 4}, "shares_within_0.3_eV_of_the_conduction_band_bottom_percent": {"Al 3p": 27, "Ge 4p": 12, "N 2p": 5, "Ge 4s": 4, "the rest": 52}, "shares_of_the_highest_filled_state_percent": {"N 2p": 96, "the rest": 3}, "shares_of_the_lowest_empty_state_percent": {"Ge 4s": 10, "N 2p": 3, "the rest": 87}}, "structure": {"cell": {"a": 4.501, "c": 8.716}, "sites": [["Mg", "2a", 0, 0, 0], ["Al", "4d", 0, 0.5, 0.25], ["Ge", "2b", 0, 0, 0.5], ["N", "8i", 0.2318, 0.2318, 0.3687]], "relaxed_in": "r²SCAN", "starting_structure": "a calculated one from the Alexandria database"}, "ground_state": {"method": "r²SCAN", "program": "our DFT code", "energy_above_hull_meV_per_atom": 38, "magnetic_order": "none"}, "notes_on_the_results": {"notes": ["The rest of the states lies in shells that aren't named, such as most elements' outer s, or in no orbital, as between the atoms. At the conduction-band bottom it is so large that the named shells are a poor description. Most metals' empty p shells aren't projected on, so their neighbours' counts and shares take in part of that weight."]}, "run_times": {"this_property": ["Our DFT code, r²SCAN single point with density of states (8 atoms, 7×7×7 k-mesh, 14×14×14 k-mesh for the density of states): 9 s on 16 vCPUs (AMD EPYC)."]}}